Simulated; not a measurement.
{"formula": "GaTi5S8", "space_group": "Cm", "property": "relaxed structure and formation energy", "method": {"name": "r²SCAN", "program": "dft", "known_error": "On compounds other than oxides and halides in our tests, it missed measured formation enthalpies by 0.06 eV per atom and volumes by 1.6% on average. Its competing phases and elements may have used any of our builds. Put on one zero, their energies agreed within 0.13 meV per atom in nine of ten, but about one magnetic run in fifty ended in another state."}, "notes": ["A learned potential took the relaxation's first steps, and DFT finished it. No distortion of lower symmetry was looked for, except any that an order of spins or orbitals brings, so the crystal may be unstable against one.", "The hull is built from a list of measured and predicted phases of these elements, in the same method. Most of those were relaxed by a learned potential and then loosely by DFT, which in a few left the potential's cell as it was.", "In our tests the cohesive energies of 22 transition metals missed by 0.4 eV per atom on average, and a compound carries its elements' errors in proportion.", "The states at the Fermi level are averaged over about 0.1 eV.", "A label such as Ti1 counts that element's sites, in the structure's order.", "Without a U, r²SCAN can turn an insulating sulfide or selenide with moments into a metal, as r²SCAN did GaV₄S₈ in our tests, though most such metals had no gap in HSE06 either.", "r²SCAN can give a metal moments that are too large, or that the real one lacks, and can choose the wrong order."], "caution": "Some of these results are doubtful; see the notes after them.", "structure": {"cell": {"a": 17.797, "b": 3.429, "c": 8.909, "beta": 104.21}, "sites": [["Ga", "2a", 0, 0, 0], ["Ti", "2a", 0.1254, 0, 0.4227], ["Ti", "2a", 0.1656, 0, 0.7785], ["Ti", "2a", 0.4576, 0, 0.4308], ["Ti", "2a", 0.7534, 0, 0.0754], ["Ti", "2a", 0.7968, 0, 0.4374], ["S", "2a", 0.0353, 0, 0.5913], ["S", "2a", 0.2184, 0, 0.2601], ["S", "2a", 0.2961, 0, 0.9296], ["S", "2a", 0.37, 0, 0.5993], ["S", "2a", 0.5472, 0, 0.2567], ["S", "2a", 0.6207, 0, 0.9286], ["S", "2a", 0.701, 0, 0.5977], ["S", "2a", 0.8836, 0, 0.2642]], "relaxed_in": "r²SCAN", "before_relaxation": {"source": "a guess, made by putting other elements into another crystal's structure, and relaxing or resizing it with learned potentials", "space_group": "Cm", "cell": {"a": 17.802, "b": 3.42, "c": 8.864, "beta": 104.35}, "sites": [["Ga", "2a", 0, 0, 0], ["Ti", "2a", 0.1268, 0, 0.4335], ["Ti", "2a", 0.1707, 0, 0.7834], ["Ti", "2a", 0.4632, 0, 0.439], ["Ti", "2a", 0.7563, 0, 0.089], ["Ti", "2a", 0.8031, 0, 0.4456], ["S", "2a", 0.0391, 0, 0.604], ["S", "2a", 0.2224, 0, 0.2699], ["S", "2a", 0.3004, 0, 0.9426], ["S", "2a", 0.3755, 0, 0.6091], ["S", "2a", 0.5514, 0, 0.2647], ["S", "2a", 0.6256, 0, 0.9349], ["S", "2a", 0.706, 0, 0.6066], ["S", "2a", 0.8885, 0, 0.271]]}}, "values": {"formation_energy_eV_per_atom": -1.458, "energy_above_hull_meV_per_atom": 71, "cohesive_energy_eV_per_atom": 5.02, "band_gap_eV": 0.0, "states_at_fermi_level_per_eV_per_atom": 0.4, "unenhanced_sommerfeld_coefficient_mJ_per_K2_per_mol_of_atoms": 0.95, "density_g_per_cm3": 3.56, "volume_Å3_per_atom": 18.83, "magnetic_order": "antiferromagnetic", "kind_of_order_is_decided_in_this_method": false, "net_moment_μB_per_formula_unit": 0.0, "dimensions_of_bonding": 3, "is_polar": true, "nearest_neighbours_Å": {"Ti–S": 2.38, "Ga–S": 2.82}, "neighbours": {"Ga": "4 S (2 at 2.82 and 2 at 2.94 Å) [GaS₄, all to one side, with angles of 71, 74, 75 and 116°; 1 more S at 3.50 Å]", "Ti1 and Ti5": "6 S at 2.41 to 2.51 Å and 1 Ti at 3.07 to 3.13 Å [TiS₆ octahedron, angles 86 to 93°]", "Ti2 and Ti4": "6 S at 2.38 to 2.56 Å and 3 Ti at 3.07 to 3.22 Å [TiS₆ octahedron, angles 84 to 96°]", "Ti3": "6 S (1 at 2.41, 4 at 2.43 and 1 at 2.48 Å) [TiS₆ octahedron]", "S1 and S8": "4 Ti at 2.43 to 2.51 Å", "S2 and S7": "5 Ti at 2.45 to 2.56 Å", "S3": "3 Ti at 2.38 Å", "S4": "3 Ti at 2.41 Å", "S5": "3 Ti (2 at 2.46 and 1 at 2.48 Å) and 2 Ga at 2.82 Å", "S6": "3 Ti (1 at 2.40 and 2 at 2.43 Å) and 2 Ga at 2.94 Å"}, "shortest_distances_of_other_pairs_Å": {"Ga–Ga": 3.43, "Ga–Ti": 3.88}, "lowest_mixture_of_other_formulas": [{"formula": "Ti3S4", "space_group": "P6_3/m", "share_of_atoms": 0.5, "formation_energy_eV_per_atom": -1.663, "structure_is_by_analogy": true}, {"formula": "Ti2S3", "space_group": "Cc", "share_of_atoms": 0.357, "formation_energy_eV_per_atom": -1.641, "structure_is_by_analogy": true}, {"formula": "GaS", "space_group": "P6_3/mmc", "share_of_atoms": 0.143, "formation_energy_eV_per_atom": -0.777, "structure_is_from": "the Materials Project"}], "energy_above_that_mixture_meV_per_atom": 71}, "notes_on_the_results": {"notes": ["Through its 4 S, Ga shares edges with 2 Ga and 2 Ti, and corners with 8 Ti. Through its 6 S, each Ti shares a face with 0 to 1 Ti, edges with 0 to 1 Ga and 4 to 6 Ti, and corners with 0 to 2 Ga and 4 to 6 Ti (Ti–S–Ti 133 to 134°).", "The formation energy is relative to α-Ga, ω-Ti (lower in r²SCAN than its usual form) and orthorhombic S₈.", "Another structure of this formula, one built by analogy with a form of InTi₅S₈, in space group C2/m, lies 8 meV per atom above the crystal.", "The relaxed crystal is itself among the listed phases, one built by analogy with a form of InTi₅S₈.", "The magnetic order is undecided, since the lowest states are too close to rank with confidence."]}, "run_times": {"relaxation_and_ground_state": ["The learned potential PET-MAD, first guess at the structure, which DFT may not use (14 atoms): 11 s on 4 vCPUs (AMD EPYC).", "r²SCAN single point, 2 runs (14 atoms): 12 s (144 k-points, light settings) and 25 s (60 k-points, spin-polarised) on 4 vCPUs (AMD EPYC).", "r²SCAN single point, 14 runs (spin-polarised, light settings): from 11 s (14 atoms, 150 k-points) to 84 s (28 atoms, 75 k-points) on 16 vCPUs, summing to 8.9 min.", "r²SCAN relaxation, 4 runs (spin-polarised): from 49 s (14 atoms, 405 k-points, 4 steps) to 1.8 min (28 atoms, 225 k-points, 5 steps) on 16 vCPUs, summing to 4.9 min.", "r²SCAN single point (14 atoms, 144 k-points, spin-polarised, light settings): 2.5 min on 16 vCPUs (Intel Xeon).", "r²SCAN single point with band energies (28 atoms, 225 k-points, bands at 131 k-points, spin-polarised): 2.5 min on 16 vCPUs (AMD EPYC).", "Together these used 5.1 vCPU-hours."]}}